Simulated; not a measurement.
{"formula": "KNaRuO4", "space_group": "P2_1/m", "property": "band gap", "method": {"name": "HSE06, without phonons or spin–orbit coupling", "program": "dft", "known_error": "In our one test on a magnet of a 4d or 5d metal HSE06's gap was about 2 eV wider than the measured one, and in 44 magnetic insulators of 3d metals it missed by 0.7 eV on average."}, "notes": ["Whether the gap is direct is judged in the zone of the magnetic cell, which is twice as large as the crystal's primitive cell and folds its bands.", "Excitations within a partly filled d shell can absorb light far below this gap.", "An atomic sphere holds only a third to three quarters of a 4d or 5d ion's spin.", "The remaining notes are on the crystal's structure and ground state.", "r²SCAN can choose the wrong magnetic order, or give one to a crystal that really has none."], "caution": "The crystal's structure or ground state is in some doubt; see the notes after the results.", "structure": {"cell": {"a": 5.971, "b": 5.932, "c": 7.096, "beta": 107.22}, "sites": [["K", "2e", 0.2294, 0.25, 0.4459], ["Na", "2e", 0.3144, 0.25, 0.961], ["Ru", "2e", 0.77, 0.25, 0.833], ["O", "2e", 0.9502, 0.25, 0.0781], ["O", "2e", 0.9409, 0.25, 0.6683], ["O", "4f", 0.4342, 0.5219, 0.2121]], "relaxed_in": "r²SCAN", "starting_structure": "a calculated one from the Alexandria database"}, "values": {"band_gap_eV": 2.63, "gap_type": "indirect, but nearly direct", "least_direct_gap_eV": 2.64, "sizes_of_the_largest_moments_within_atomic_spheres_μB": {"Ru": 0.82, "O": 0.18}}, "ground_state": {"method": "r²SCAN", "program": "dft", "energy_above_hull_meV_per_atom": 74, "band_gap_eV": 1.3, "magnetic_order": "antiferromagnetic"}, "notes_on_the_results": {"notes": ["The remaining notes are on the crystal's structure and ground state.", "The ground state leaves out spin–orbit coupling, which is strong on Ru, and can change or remove the moments, and with them the order and any gap."]}, "run_times": {"this_property": ["HSE06 single point with band energies (28 atoms, 18 k-points, bands at 7 k-points, spin-polarised): 2.0 min on 16 vCPUs (Intel Xeon)."]}}